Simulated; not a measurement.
{"material": "amorphous Be₀.₅Si₀.₅O₁.₀₉N₀.₂₇ on monolayer MoS₂", "family": "amorphous insulators on monolayer channels", "design": {"channel": "MoS2", "host": "Be", "guest": "Si", "share": 0.5, "nitrogen": 0.2}, "what": "one periodic stack of amorphous Be₀.₅Si₀.₅O₁.₀₉N₀.₂₇ and monolayer MoS₂, with two interfaces", "formula": "Be31Mo12H8N18O70S24Si31", "method": "A stack is periodic, with one perfect trigonal prismatic sheet of 12 formula units between the two faces of a film of the insulator. The film was melted and quenched alone by the learned potential PET-MAD, with every mass set to 25 u, and four hydrogens on each face, which extra anions balance (two H₂O in an oxide). Restraints kept it within 21 Å, the anions apart, and each hydrogen on an anion near its face. That potential, with D3's dispersion, laid the sheet on the film and set the stack's height. Then r²SCAN+rVV10 relaxed its atoms for up to about eight steps at Γ, and r²SCAN at one other k-point lined up the sheet and the film's middle by the potentials at their atoms. The insulator's edges are medians over 6 cells of the glass alone, which PET-MAD quenched and r²SCAN relaxed. They are from PBE0 with 1/ε∞ of exact exchange, in one snapshot of PET-MAD's zero-point and 300 K vibrations. The sheet is cut from the 2H crystal, as r²SCAN+rVV10 relaxes that. Its edges are the free sheet's in HSE06, each moved as spin–orbit coupling moves r²SCAN's. The code is our DFT code, but for the crystal, the spin–orbit shifts and the glass's ε∞, which are VASP's.", "check_against_measurements": {"summary": "This method failed its check, against 20 barriers for holes by photoemission on MoS₂ and WS₂ of one or more layers. A change of insulator was 1.31 eV off (root mean square), where 0.5 was allowed and predicting no change gives 1.28. The values were 1.0 eV off, and the worst, one each of TiO₂ and ZnO, 2.5 eV. Three changes of channel on silica were 0.95 eV off, against 0.57. Six conduction edges by internal photoemission were from 0.4 eV too low to 1.4 eV too high. These figures are from before hydrogen was tethered to the anions in the melt. The channel's gap, which the barrier for electrons subtracts, is unchecked, as are the density, the permittivity and the bonds.", "properties": {}}, "caveats": ["The barriers rest on the dipoles of the film's faces, which the potential and the assumed amount of hydrogen set, and the standard errors leave that out. The potential feels no long-range field, and nothing keeps a film unpolarised. So a stack's barriers are for the film's middle, between faces whose own can differ by 2 eV. An insulator that is grown on a sheet may meet it quite differently, and its screening of the sheet's gap isn't included.", "A stack has a gap if r²SCAN gives it over 0.3 eV at its one k-point. The others are averaged in, and the mean is unsound if they are the majority.", "By our own rule, a cell is partly crystallised if its cations' strongest Bragg peak is over half a perfect crystal's. Glassy ones have 0.15 to 0.4 of it, and some lie between.", "The hybrid's gaps of these glasses can miss those of real films by about 2 eV either way. Silica's is 9.9 eV against a measured 8.9 (Afanas'ev and Stesmans, 2000).", "The quick quench leaves defects in some films, such as molecules of water, or silicon with under four anions."], "against_photoemission": "This very pair wasn't compared. In the check's SiO₂ on monolayer MoS₂, the insulator's conduction edge over the channel's valence edge is 1.41 eV above one group's measured value. In the check's SiO₂ on multilayer MoS₂, the insulator's conduction edge over the channel's valence edge is 0.97 eV above one group's measured value. Nitrogen moves the valence edge, and this design may miss by another amount.", "this_stack": {"electron_barrier_ev": 2.254, "hole_barrier_ev": 3.058, "r2scan_gap_at_one_k_point_ev": 1.784}, "mean_of_all_stacks": {"electron_barrier_ev": 2.766, "hole_barrier_ev": 2.542, "percent_with_a_gap": 87.5}, "partly_crystallised": false, "strongest_bragg_peak_of_the_cations": 0.22, "closest_pair_across_without_hydrogen": {"atoms": "S–N", "angstrom": 3.01}, "hydrogens_on_no_anion": 0, "oxygens_with_two_or_more_hydrogens": 0, "silicons_with_under_four_anions": 1, "quench_ps": 14.4, "structure_from_learned_potential": {"lattice_angstrom": [[11.0, 0.0, 0.0], [-5.5, 9.526, 0.0], [0.0, 0.0, 25.052]], "sites_fractional": [["Mo", 0.164, 0.6834, 0.0513], ["S", 0.8306, 0.3496, 0.9896], ["S", 0.8306, 0.3518, 0.1141], ["Mo", 0.3305, 0.017, 0.0525], ["S", 0.9976, 0.6829, 0.9891], ["S", 0.9978, 0.6864, 0.1114], ["Mo", 0.1633, 0.1836, 0.0519], ["S", 0.8295, 0.8503, 0.9887], ["S", 0.8304, 0.8511, 0.1129], ["Mo", 0.3299, 0.5165, 0.052], ["S", 0.9976, 0.1855, 0.99], ["S", 0.9962, 0.1837, 0.1141], ["Mo", 0.4969, 0.8502, 0.0516], ["S", 0.1636, 0.5159, 0.9896], ["S", 0.1638, 0.5177, 0.114], ["Mo", 0.4973, 0.3509, 0.0523], ["S", 0.1643, 0.0176, 0.9905], ["S", 0.1623, 0.0162, 0.1138], ["Mo", 0.6636, 0.6835, 0.0513], ["S", 0.3305, 0.35, 0.9901], ["S", 0.3299, 0.3505, 0.1141], ["Mo", 0.8305, 0.0177, 0.0511], ["S", 0.4963, 0.6826, 0.9897], ["S", 0.4975, 0.6839, 0.1138], ["Mo", 0.6646, 0.1842, 0.0522], ["S", 0.3306, 0.8513, 0.9897], ["S", 0.3299, 0.8498, 0.114], ["Mo", 0.8304, 0.5169, 0.0513], ["S", 0.4981, 0.1845, 0.9909], ["S", 0.4977, 0.1844, 0.1143], ["Mo", 0.9967, 0.8507, 0.0506], ["S", 0.663, 0.5166, 0.9895], ["S", 0.6651, 0.5189, 0.1137], ["Mo", 0.9969, 0.3509, 0.0522], ["S", 0.6631, 0.0176, 0.9895], ["S", 0.6642, 0.0171, 0.1136], ["Si", 0.9889, 0.3679, 0.4783], ["N", 0.719, 0.6009, 0.633], ["Be", 0.3872, 0.8373, 0.672], ["O", 0.9623, 0.0708, 0.3875], ["Si", 0.609, 0.9104, 0.8356], ["Si", 0.1356, 0.3938, 0.6603], ["Be", 0.5427, 0.6631, 0.7622], ["N", 0.6548, 0.0372, 0.2436], ["O", 0.7374, 0.567, 0.7472], ["Si", 0.9812, 0.9153, 0.6697], ["N", 0.4229, 0.8403, 0.4025], ["Be", 0.5542, 0.8855, 0.2671], ["O", 0.2883, 0.485, 0.688], ["O", 0.6415, 0.3292, 0.3214], ["Si", 0.627, 0.176, 0.6618], ["Si", 0.7942, 0.501, 0.6349], ["Be", 0.1984, 0.1564, 0.8702], ["O", 0.1788, 0.3066, 0.6141], ["Si", 0.7909, 0.3869, 0.4475], ["O", 0.4887, 0.4774, 0.4407], ["O", 0.5536, 0.7592, 0.4817], ["O", 0.9159, 0.4927, 0.3197], ["Si", 0.6019, 0.4249, 0.2867], ["O", 0.8285, 0.4255, 0.7828], ["N", 0.1735, 0.1041, 0.321], ["N", 0.7079, 0.0179, 0.4334], ["Si", 0.8088, 0.1437, 0.2757], ["N", 0.7992, 0.1904, 0.342], ["O", 0.4549, 0.5244, 0.6054], ["O", 0.3273, 0.9912, 0.7581], ["N", 0.3609, 0.2264, 0.5827], ["O", 0.089, 0.0865, 0.547], ["Be", 0.558, 0.6153, 0.4732], ["N", 0.9791, 0.6055, 0.2212], ["O", 0.0072, 0.2886, 0.694], ["O", 0.2464, 0.5434, 0.85], ["O", 0.6509, 0.8205, 0.7872], ["Be", 0.6202, 0.8573, 0.5368], ["Si", 0.4878, 0.0145, 0.7545], ["O", 0.8382, 0.7935, 0.4426], ["Si", 0.565, 0.6704, 0.3273], ["O", 0.2527, 0.9956, 0.514], ["Be", 0.1535, 0.6583, 0.5179], ["Si", 0.0262, 0.5018, 0.3626], ["O", 0.9798, 0.7563, 0.5151], ["Be", 0.8633, 0.6504, 0.2304], ["O", 0.5371, 0.3445, 0.8112], ["N", 0.992, 0.287, 0.8373], ["Be", 0.0055, 0.7208, 0.5749], ["Si", 0.4049, 0.917, 0.3444], ["N", 0.3131, 0.0907, 0.8736], ["O", 0.3673, 0.1893, 0.4001], ["O", 0.0385, 0.2612, 0.4642], ["O", 0.5915, 0.166, 0.7246], ["O", 0.6742, 0.6232, 0.5214], ["O", 0.0438, 0.7015, 0.7674], ["O", 0.8629, 0.7918, 0.2406], ["Si", 0.4007, 0.3574, 0.7923], ["O", 0.6402, 0.7841, 0.5849], ["O", 0.6583, 0.2735, 0.4158], ["Be", 0.7947, 0.8856, 0.2632], ["Be", 0.6759, 0.4247, 0.7854], ["O", 0.1161, 0.4269, 0.3431], ["Si", 0.2606, 0.713, 0.418], ["O", 0.4835, 0.0696, 0.6297], ["O", 0.2419, 0.3302, 0.396], ["O", 0.2261, 0.7951, 0.673], ["O", 0.9297, 0.1988, 0.5722], ["N", 0.9542, 0.44, 0.4234], ["Be", 0.4299, 0.1487, 0.6024], ["Si", 0.663, 0.2158, 0.3554], ["O", 0.6783, 0.3342, 0.6398], ["Si", 0.1711, 0.3816, 0.8427], ["N", 0.8379, 0.828, 0.7079], ["O", 0.674, 0.0179, 0.5407], ["O", 0.8676, 0.3053, 0.2442], ["O", 0.3947, 0.5638, 0.3328], ["O", 0.748, 0.1391, 0.6452], ["O", 0.3791, 0.7169, 0.6349], ["N", 0.1386, 0.966, 0.7003], ["Si", 0.8292, 0.6807, 0.4848], ["O", 0.2867, 0.2523, 0.4865], ["Be", 0.0149, 0.0778, 0.3196], ["Si", 0.8892, 0.5694, 0.7459], ["O", 0.2387, 0.7784, 0.8448], ["O", 0.9089, 0.5459, 0.6837], ["Be", 0.7144, 0.6646, 0.6949], ["Be", 0.1821, 0.8565, 0.7339], ["O", 0.6149, 0.7603, 0.382], ["Be", 0.2994, 0.2102, 0.2878], ["O", 0.48, 0.8913, 0.7182], ["Be", 0.2698, 0.0941, 0.7332], ["Be", 0.2115, 0.6771, 0.6284], ["O", 0.0748, 0.4923, 0.5218], ["Si", 0.6356, 0.6372, 0.5865], ["O", 0.7407, 0.4878, 0.245], ["N", 0.4362, 0.3291, 0.262], ["N", 0.0369, 0.0718, 0.8864], ["O", 0.1104, 0.5084, 0.6293], ["N", 0.9946, 0.794, 0.8596], ["O", 0.1952, 0.7522, 0.4692], ["O", 0.4555, 0.5215, 0.7824], ["Si", 0.2655, 0.4813, 0.3727], ["Si", 0.5795, 0.8544, 0.4244], ["O", 0.6286, 0.5673, 0.3179], ["Si", 0.2284, 0.0462, 0.3732], ["Si", 0.2519, 0.1339, 0.532], ["Si", 0.0712, 0.7024, 0.8387], ["Be", 0.7245, 0.0983, 0.4871], ["O", 0.9726, 0.0461, 0.6413], ["O", 0.9247, 0.9859, 0.8011], ["O", 0.4844, 0.7883, 0.8674], ["O", 0.2708, 0.5687, 0.4268], ["Be", 0.1553, 0.8762, 0.6527], ["O", 0.9949, 0.5417, 0.8574], ["Be", 0.9302, 0.4038, 0.8283], ["O", 0.6255, 0.7872, 0.2785], ["Si", 0.3665, 0.3178, 0.432], ["O", 0.8953, 0.5378, 0.5827], ["Si", 0.4263, 0.608, 0.6582], ["Be", 0.1448, 0.8785, 0.4782], ["O", 0.5193, 0.0777, 0.3444], ["O", 0.0147, 0.825, 0.6216], ["N", 0.8936, 0.0482, 0.278], ["Si", 0.0384, 0.1541, 0.5916], ["Be", 0.0296, 0.5213, 0.5804], ["O", 0.1466, 0.6661, 0.37], ["O", 0.8135, 0.2854, 0.4949], ["Be", 0.8172, 0.0909, 0.3856], ["O", 0.5588, 0.6657, 0.6978], ["Si", 0.9302, 0.1084, 0.8499], ["Be", 0.344, 0.3515, 0.6029], ["O", 0.4117, 0.8358, 0.2931], ["O", 0.7596, 0.0192, 0.8633], ["Be", 0.8635, 0.1572, 0.6908], ["O", 0.7958, 0.0532, 0.734], ["O", 0.1477, 0.7047, 0.5747], ["O", 0.1106, 0.9582, 0.4228], ["Be", 0.7742, 0.1104, 0.5859], ["O", 0.2643, 0.9278, 0.3538], ["Be", 0.324, 0.704, 0.856], ["O", 0.7846, 0.5238, 0.4642], ["O", 0.3313, 0.2478, 0.7421], ["N", 0.2665, 0.3033, 0.8391], ["Be", 0.989, 0.9327, 0.8501], ["Si", 0.8047, 0.9211, 0.753], ["Be", 0.0757, 0.2129, 0.4148], ["Be", 0.9559, 0.9337, 0.4192], ["O", 0.5572, 0.0139, 0.8106], ["Si", 0.8835, 0.4566, 0.256], ["H", 0.9565, 0.8657, 0.2314], ["H", 0.6051, 0.085, 0.2277], ["H", 0.4212, 0.367, 0.2271], ["H", 0.0842, 0.6581, 0.2178], ["H", 0.4031, 0.154, 0.8527], ["H", 0.2787, 0.9895, 0.8616], ["H", 0.9727, 0.7746, 0.8991], ["H", 0.3454, 0.0942, 0.9119]]}, "structure_after_r2scan": {"lattice_angstrom": [[11.0, 0.0, 0.0], [-5.5, 9.526, 0.0], [0.0, 0.0, 25.052]], "sites_fractional": [["Mo", 0.168, 0.7377, 0.0559], ["S", 0.8348, 0.405, 0.9924], ["S", 0.8334, 0.4031, 0.117], ["Mo", 0.3345, 0.0709, 0.0564], ["S", 0.0013, 0.7375, 0.9936], ["S", 0.0006, 0.7403, 0.1168], ["Mo", 0.1678, 0.238, 0.0555], ["S", 0.8334, 0.9036, 0.9923], ["S", 0.8343, 0.9065, 0.1173], ["Mo", 0.3345, 0.5712, 0.0559], ["S", 0.0022, 0.2389, 0.9925], ["S", 0.9999, 0.2371, 0.1174], ["Mo", 0.5016, 0.9044, 0.0555], ["S", 0.1686, 0.5718, 0.9931], ["S", 0.1672, 0.5704, 0.118], ["Mo", 0.5009, 0.4044, 0.0558], ["S", 0.1691, 0.072, 0.9939], ["S", 0.1669, 0.071, 0.1183], ["Mo", 0.6678, 0.7381, 0.0557], ["S", 0.3347, 0.405, 0.9933], ["S", 0.3342, 0.4041, 0.1182], ["Mo", 0.8342, 0.0715, 0.0543], ["S", 0.501, 0.7371, 0.9935], ["S", 0.5016, 0.7383, 0.1183], ["Mo", 0.6678, 0.2375, 0.0545], ["S", 0.3344, 0.9041, 0.9936], ["S", 0.3352, 0.904, 0.1184], ["Mo", 0.8339, 0.5707, 0.0554], ["S", 0.5, 0.2378, 0.9932], ["S", 0.5026, 0.2378, 0.118], ["Mo", 0.0007, 0.9058, 0.0548], ["S", 0.6671, 0.5709, 0.9933], ["S", 0.668, 0.5715, 0.1181], ["Mo", 0.001, 0.4046, 0.0552], ["S", 0.6666, 0.0703, 0.992], ["S", 0.6689, 0.0723, 0.1167], ["Si", 0.9882, 0.356, 0.477], ["N", 0.7185, 0.5892, 0.6323], ["Be", 0.3837, 0.8197, 0.6729], ["O", 0.9637, 0.0583, 0.3867], ["Si", 0.6077, 0.8978, 0.8349], ["Si", 0.1346, 0.3806, 0.6589], ["Be", 0.5414, 0.6507, 0.762], ["N", 0.6544, 0.0231, 0.2436], ["O", 0.7361, 0.5556, 0.7465], ["Si", 0.981, 0.9038, 0.6695], ["N", 0.4225, 0.8267, 0.4016], ["Be", 0.553, 0.8705, 0.2662], ["O", 0.2873, 0.4707, 0.6869], ["O", 0.6389, 0.313, 0.3178], ["Si", 0.6242, 0.1636, 0.6606], ["Si", 0.7936, 0.4893, 0.6341], ["Be", 0.1961, 0.1444, 0.8712], ["O", 0.1779, 0.2948, 0.6121], ["Si", 0.7905, 0.3751, 0.4458], ["O", 0.4872, 0.4646, 0.4401], ["O", 0.5522, 0.7463, 0.481], ["O", 0.9128, 0.4795, 0.3189], ["Si", 0.6019, 0.4134, 0.2849], ["O", 0.8271, 0.4134, 0.7821], ["N", 0.1722, 0.0889, 0.3197], ["N", 0.7094, 0.0042, 0.4323], ["Si", 0.8092, 0.1318, 0.2748], ["N", 0.7999, 0.1788, 0.3411], ["O", 0.4547, 0.5129, 0.6041], ["O", 0.3262, 0.9789, 0.7582], ["N", 0.3622, 0.2184, 0.5793], ["O", 0.0869, 0.0739, 0.5453], ["Be", 0.5568, 0.6026, 0.4722], ["N", 0.9805, 0.5952, 0.2209], ["O", 0.0057, 0.2754, 0.6925], ["O", 0.2428, 0.5302, 0.8479], ["O", 0.6494, 0.8087, 0.7862], ["Be", 0.6195, 0.8452, 0.5357], ["Si", 0.4863, 0.002, 0.7542], ["O", 0.8383, 0.7801, 0.4411], ["Si", 0.5653, 0.6571, 0.3265], ["O", 0.2532, 0.9839, 0.5133], ["Be", 0.1528, 0.6461, 0.5168], ["Si", 0.025, 0.4902, 0.3611], ["O", 0.9788, 0.7439, 0.5148], ["Be", 0.8643, 0.64, 0.2288], ["O", 0.5366, 0.3324, 0.8116], ["N", 0.9898, 0.2748, 0.8359], ["Be", 0.0047, 0.7091, 0.5744], ["Si", 0.4053, 0.9038, 0.3435], ["N", 0.3097, 0.0772, 0.8754], ["O", 0.3685, 0.1783, 0.3978], ["O", 0.0373, 0.2488, 0.4633], ["O", 0.5882, 0.1524, 0.7233], ["O", 0.674, 0.6109, 0.5204], ["O", 0.0413, 0.6895, 0.7666], ["O", 0.8641, 0.7813, 0.2395], ["Si", 0.4, 0.3449, 0.7927], ["O", 0.6407, 0.7727, 0.5839], ["O", 0.6582, 0.2639, 0.4135], ["Be", 0.7936, 0.8727, 0.2618], ["Be", 0.6745, 0.4134, 0.7851], ["O", 0.1155, 0.4162, 0.3412], ["Si", 0.2596, 0.7003, 0.4167], ["O", 0.4819, 0.0587, 0.6279], ["O", 0.2406, 0.3178, 0.3939], ["O", 0.2248, 0.7802, 0.6724], ["O", 0.9278, 0.1867, 0.5715], ["N", 0.954, 0.4284, 0.4221], ["Be", 0.4274, 0.1366, 0.5997], ["Si", 0.6632, 0.204, 0.3535], ["O", 0.6783, 0.3226, 0.6391], ["Si", 0.1689, 0.3683, 0.8417], ["N", 0.8364, 0.8169, 0.707], ["O", 0.6731, 0.0056, 0.5396], ["O", 0.8654, 0.2931, 0.2432], ["O", 0.3948, 0.5512, 0.3315], ["O", 0.745, 0.1257, 0.6445], ["O", 0.378, 0.7032, 0.6344], ["N", 0.1377, 0.953, 0.7002], ["Si", 0.829, 0.6681, 0.4838], ["O", 0.279, 0.2355, 0.4829], ["Be", 0.0148, 0.0647, 0.3191], ["Si", 0.8872, 0.557, 0.7453], ["O", 0.238, 0.7654, 0.8417], ["O", 0.9078, 0.5339, 0.6831], ["Be", 0.7132, 0.6531, 0.6941], ["Be", 0.1794, 0.8443, 0.735], ["O", 0.6144, 0.7463, 0.3813], ["Be", 0.299, 0.198, 0.2867], ["O", 0.4781, 0.8774, 0.7184], ["Be", 0.2693, 0.0817, 0.7331], ["Be", 0.2103, 0.6641, 0.6274], ["O", 0.0742, 0.4799, 0.5209], ["Si", 0.6363, 0.6261, 0.5855], ["O", 0.7411, 0.4777, 0.2433], ["N", 0.4356, 0.3206, 0.2609], ["N", 0.0337, 0.0612, 0.8861], ["O", 0.1092, 0.4954, 0.6281], ["N", 0.998, 0.7858, 0.8593], ["O", 0.1942, 0.7397, 0.468], ["O", 0.4546, 0.5089, 0.7821], ["Si", 0.2642, 0.4692, 0.3709], ["Si", 0.5793, 0.8411, 0.4236], ["O", 0.6306, 0.5548, 0.3179], ["Si", 0.2288, 0.0335, 0.372], ["Si", 0.25, 0.1222, 0.53], ["Si", 0.0701, 0.6909, 0.838], ["Be", 0.7252, 0.0854, 0.4859], ["O", 0.9741, 0.0341, 0.6399], ["O", 0.9227, 0.9739, 0.8007], ["O", 0.4817, 0.7747, 0.8656], ["O", 0.2687, 0.5551, 0.4254], ["Be", 0.154, 0.8616, 0.6531], ["O", 0.9924, 0.5308, 0.857], ["Be", 0.9292, 0.3926, 0.828], ["O", 0.6249, 0.7729, 0.2774], ["Si", 0.3653, 0.3056, 0.4299], ["O", 0.8942, 0.5249, 0.5818], ["Si", 0.4255, 0.5943, 0.6575], ["Be", 0.1462, 0.8676, 0.4768], ["O", 0.5204, 0.0641, 0.3436], ["O", 0.0142, 0.8118, 0.6216], ["N", 0.8932, 0.0355, 0.2776], ["Si", 0.0369, 0.1415, 0.5902], ["Be", 0.0279, 0.5078, 0.5792], ["O", 0.1454, 0.6544, 0.3687], ["O", 0.8123, 0.2735, 0.4932], ["Be", 0.8172, 0.0772, 0.3839], ["O", 0.5574, 0.6524, 0.6973], ["Si", 0.9276, 0.0968, 0.8494], ["Be", 0.3427, 0.3413, 0.6005], ["O", 0.411, 0.8213, 0.2924], ["O", 0.7571, 0.0059, 0.863], ["Be", 0.8602, 0.1465, 0.6904], ["O", 0.7946, 0.0423, 0.7337], ["O", 0.1471, 0.6923, 0.5737], ["O", 0.1114, 0.9456, 0.422], ["Be", 0.772, 0.0978, 0.5851], ["O", 0.2655, 0.9156, 0.3533], ["Be", 0.3222, 0.6908, 0.854], ["O", 0.7832, 0.5109, 0.4633], ["O", 0.3311, 0.2355, 0.7422], ["N", 0.2652, 0.2908, 0.8392], ["Be", 0.9872, 0.9217, 0.8504], ["Si", 0.8039, 0.9101, 0.7523], ["Be", 0.0771, 0.1998, 0.4145], ["Be", 0.9562, 0.9207, 0.4182], ["O", 0.5578, 0.0034, 0.81], ["Si", 0.8831, 0.4455, 0.2546], ["H", 0.9583, 0.8561, 0.2313], ["H", 0.6027, 0.0713, 0.2296], ["H", 0.4155, 0.3646, 0.2288], ["H", 0.086, 0.6482, 0.2181], ["H", 0.4061, 0.147, 0.8599], ["H", 0.2785, 0.9821, 0.8576], ["H", 0.9851, 0.7714, 0.8996], ["H", 0.3266, 0.0617, 0.9141]]}, "definitions": "The barrier for holes is the channel's valence edge less the insulator's, and that for electrons is the insulator's conduction edge less the channel's. By our own rule, the glass's valence edge passes over one filled level for every 20 anions, which in oxides usually puts it 0.2 to 0.7 eV under the highest, and with nitrogen can put it further. Its conduction edge passes over up to as many empty levels that are spread over fewer than ten atoms.", "run_times": ["r²SCAN and HSE06 on the channel in our DFT code, 2 runs (3 to 12 atoms): 8 to 30 s each on 16 vCPUs (AMD EPYC, Intel Xeon).", "melt, quench and vibrations of the glass with PET-MAD, 6 runs (132 atoms): 3,693 to 4,147 s each on 4 vCPUs (AMD EPYC).", "r²SCAN relaxation of the glass in our DFT code, 6 runs (132 atoms): 195 to 330 s each on 16 vCPUs (AMD EPYC, Intel Xeon).", "levels of the glass in our DFT code, once with HSE06 and twice with dielectric-dependent PBE0, 6 runs (132 atoms): 140 to 276 s each on 16 vCPUs (AMD EPYC, Intel Xeon).", "melt and quench of the film with PET-MAD, 16 runs (158 atoms): 1,900 to 3,773 s each on 4 vCPUs (AMD EPYC, Intel Xeon).", "relaxation of the sheet on the film with PET-MAD and D3, 16 runs (194 atoms): 597 to 996 s each on 4 vCPUs (AMD EPYC).", "r²SCAN+rVV10 relaxation of the stack in our DFT code, 16 runs (194 atoms): 61 to 322 s each on 16 vCPUs (AMD EPYC, Intel Xeon)."]}